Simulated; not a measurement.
{"material": "amorphous Hf₅₇W₃₈La₅ oxide", "family": "optical oxide films and glasses", "design": {"base": "Hf", "second": "W", "second_percent": 38, "third": "La", "third_percent": 5, "fourth": null, "fourth_percent": 0}, "nominal_atomic_percent": {"Hf": 16.99, "La": 1.49, "O": 70.19, "W": 11.33}, "method": "One cell of this glass, which learned potentials quenched from the melt and DFT then relaxed. One cell's values scatter about the glass's. Springs kept the hot anions from pairing. So fast a quench leaves more disorder than a real glass has, and the composition may really crystallise or unmix. VASP then calculated the cells in r²SCAN+rVV10 at one k-point, without spin. A cell counts as relaxed if no force is over 0.15 eV/Å. A learned potential proposes how the ions follow a strain or a field, and directions in which it slides are pinned. That can leave one cell's modulus a fifth too high. The moduli are Voigt's averages, an upper bound. Neighbours are counted within 1.32 times the cation's usual distance to its three nearest anions, and their means are over the cations. The mean bond length averages each kind of bond's median. The formation energy is from the elements' crystals and molecules, whose runs had their own cutoff and k-meshes, with no correction. The electrons' responses are plain r²SCAN's. The spectrum is of independent electrons on a finer mesh, with the empty bands raised by HSE06's shift. Tauc's line is fitted where α is 30,000 to 200,000 per cm, and no gap is given where it ends well below the cells' lowest transitions. The index is at 633 nm, from ε∞ in a finite field, with that spectrum's dispersion.", "check_against_measurements": {"summary": "Against measurements on dense films and bulk glasses of oxides and oxynitrides, this method's mean error, and its root-mean-square error in a change, were: density 1% low and 5% (45 cases); Young's modulus 18% low and 21% (29 cases); index 1% high and 3% (34 cases); dielectric constant κ 3% low and 37% (76 cases); Tauc gap 13% low and 23% (31 cases, and 1 with no value). Over amorphous materials of all sorts, they were 1% high and 2% for 50 bond lengths, and 1% high and 13% for 53 coordination numbers. No formation energy or thermal conductivity was compared.", "properties": {"density": {"bar": "met", "least_change_taken_as_resolved": "12%"}, "Young's modulus": {"bar": "missed, with an error in a change of 21% (23% among films), against a bar of 11% and 64% for predicting no change", "least_change_taken_as_resolved": "26%"}, "refractive index": {"bar": "missed, with an error in a change of 4.1% among films, against a bar of 3.5% and 19% for predicting no change", "least_change_taken_as_resolved": "7%"}, "dielectric constant κ": {"bar": "missed, with an error in a change of 37% (45% among films), against a bar of 15% and 90% for predicting no change", "least_change_taken_as_resolved": "57%"}, "Tauc gap": {"bar": "missed, with an error in a change of 23%, against a bar of 9% and 39% for predicting no change", "least_change_taken_as_resolved": "26%"}, "mean bond length": {"bar": "missed, with an error in a change of 2.7% among films, against a bar of 2% and 22% for predicting no change", "least_change_taken_as_resolved": "4%"}, "mean coordination number": {"bar": "missed, with an error in a change of 13% (15% among films), against a bar of 10% and 69% for predicting no change", "least_change_taken_as_resolved": "17%"}}}, "atoms_in_the_cell": {"Hf": 17, "La": 2, "O": 70, "W": 11}, "density_g_per_cm3": 7.865, "youngs_modulus_gpa": 83.561, "mean_coordination": 6.0, "mean_bond_length_angstrom": 2.058, "formation_energy_ev_per_atom": -3.069, "static_dielectric_constant": 14.872, "refractive_index": 2.051, "tauc_gap_ev": 4.215, "bulk_modulus_gpa": 77.881, "shear_modulus_gpa": 31.624, "electronic_dielectric_constant": 4.034, "hse06_gap_between_levels_at_gamma_ev": 3.858, "failures": [], "structure_from_the_learned_potential": {"cubic_cell_side_angstrom": 11.138, "positions_angstrom": {"Hf": [[4.356, 5.68, 0.394], [8.695, 6.191, 7.959], [5.206, 6.53, 8.095], [7.463, 3.191, 8.555], [5.654, 0.679, 6.547], [3.303, 9.634, 6.624], [10.137, 11.029, 3.218], [0.355, 10.54, 6.546], [4.256, 3.809, 6.512], [3.694, 2.438, 0.796], [7.331, 6.641, 10.829], [7.752, 4.726, 2.206], [9.89, 5.705, 5.118], [10.599, 5.234, 1.462], [6.828, 6.404, 5.224], [0.948, 0.769, 0.69], [8.449, 1.868, 0.986]], "La": [[3.077, 0.476, 3.741], [1.714, 6.394, 7.383]], "O": [[9.38, 4.245, 8.775], [5.327, 6.837, 10.1], [2.378, 2.884, 3.786], [8.824, 9.967, 10.609], [8.43, 2.307, 6.922], [10.186, 0.793, 5.399], [8.208, 5.205, 6.167], [6.863, 5.964, 3.38], [2.752, 4.85, 5.456], [5.092, 4.088, 4.307], [5.784, 2.635, 7.573], [7.819, 2.325, 10.257], [2.947, 9.136, 4.385], [8.618, 7.329, 9.501], [1.463, 8.591, 6.285], [0.541, 1.139, 7.715], [6.298, 5.179, 0.779], [10.105, 0.726, 1.185], [0.362, 4.766, 10.778], [1.076, 7.63, 9.39], [8.778, 5.629, 0.616], [2.3, 1.245, 9.942], [4.884, 7.083, 1.943], [6.955, 1.365, 4.955], [5.61, 8.02, 4.517], [1.832, 10.228, 8.067], [0.012, 9.599, 4.531], [4.733, 1.897, 2.632], [4.071, 0.119, 7.799], [3.995, 3.949, 10.716], [1.766, 2.542, 1.061], [10.988, 7.145, 0.693], [1.073, 5.018, 2.805], [10.963, 2.067, 10.191], [4.725, 10.486, 5.444], [3.947, 7.887, 7.388], [7.1, 7.57, 7.123], [9.71, 9.442, 7.068], [2.977, 2.483, 7.43], [9.043, 1.585, 3.374], [6.12, 9.76, 0.186], [6.998, 5.18, 8.798], [1.003, 9.803, 0.118], [0.532, 6.681, 4.76], [3.739, 5.185, 8.047], [4.608, 1.981, 5.284], [3.019, 0.334, 1.26], [7.463, 0.192, 1.621], [7.685, 3.535, 4.237], [1.231, 8.341, 2.474], [9.522, 3.495, 1.533], [10.158, 3.616, 5.163], [3.705, 4.508, 2.09], [1.011, 4.021, 8.223], [7.467, 7.951, 1.139], [9.379, 9.481, 2.199], [9.532, 5.602, 3.152], [3.024, 6.808, 3.751], [3.593, 9.617, 10.348], [6.882, 2.846, 2.08], [0.876, 0.303, 2.739], [4.898, 1.03, 10.901], [4.415, 9.659, 2.284], [8.672, 7.517, 5.197], [2.701, 7.037, 0.391], [7.03, 10.329, 6.999], [8.394, 10.069, 4.712], [5.541, 5.439, 6.385], [2.05, 0.115, 5.791], [10.491, 6.208, 7.076]], "W": [[10.996, 3.681, 9.477], [5.978, 2.597, 3.85], [4.488, 10.499, 0.371], [1.244, 8.255, 4.212], [8.035, 9.699, 0.955], [8.199, 9.174, 6.186], [2.301, 0.991, 8.201], [4.347, 8.079, 3.268], [1.225, 8.017, 11.105], [2.617, 4.584, 3.576], [8.999, 2.245, 5.155]]}}, "structure_relaxed_by_dft": {"cubic_cell_side_angstrom": 11.087, "positions_angstrom": {"Hf": [[4.346, 5.647, 0.353], [8.69, 6.172, 7.899], [5.212, 6.52, 8.035], [7.396, 3.195, 8.538], [5.64, 0.695, 6.554], [3.281, 9.601, 6.609], [10.034, 10.96, 3.202], [0.326, 10.498, 6.59], [4.223, 3.809, 6.486], [3.63, 2.458, 0.751], [7.323, 6.587, 10.72], [7.723, 4.716, 2.154], [9.883, 5.65, 5.072], [10.591, 5.181, 1.444], [6.804, 6.339, 5.154], [0.91, 0.778, 0.727], [8.378, 1.835, 0.995]], "La": [[3.064, 0.474, 3.739], [1.732, 6.346, 7.346]], "O": [[9.316, 4.226, 8.735], [5.31, 6.834, 10.029], [2.393, 2.854, 3.774], [8.75, 9.983, 10.529], [8.328, 2.294, 6.916], [10.097, 0.782, 5.423], [8.199, 5.189, 6.125], [6.808, 5.962, 3.299], [2.697, 4.813, 5.465], [4.941, 4.097, 4.227], [5.722, 2.631, 7.563], [7.754, 2.302, 10.214], [2.961, 9.02, 4.423], [8.617, 7.327, 9.427], [1.421, 8.571, 6.282], [0.522, 1.135, 7.742], [6.282, 5.128, 0.719], [10.023, 0.69, 1.21], [0.378, 4.747, 10.694], [1.103, 7.594, 9.358], [8.774, 5.613, 0.587], [2.335, 1.302, 9.952], [4.942, 7.086, 1.879], [6.916, 1.346, 4.916], [5.651, 8.011, 4.491], [1.825, 10.186, 8.072], [11.049, 9.566, 4.532], [4.714, 1.901, 2.602], [4.057, 0.122, 7.799], [3.973, 3.931, 10.58], [1.696, 2.574, 1.072], [10.978, 7.108, 0.723], [1.104, 5.002, 2.793], [10.888, 2.02, 10.175], [4.695, 10.472, 5.43], [3.926, 7.845, 7.322], [7.049, 7.533, 7.054], [9.645, 9.374, 7.015], [2.951, 2.466, 7.395], [8.984, 1.614, 3.36], [6.089, 9.718, 0.206], [6.98, 5.206, 8.762], [0.975, 9.79, 0.137], [0.566, 6.658, 4.729], [3.738, 5.175, 8.017], [4.602, 1.996, 5.275], [2.98, 0.369, 1.265], [7.43, 0.149, 1.707], [7.563, 3.572, 4.241], [1.312, 8.322, 2.482], [9.469, 3.462, 1.472], [10.087, 3.576, 5.134], [3.69, 4.458, 2.001], [1.009, 3.96, 8.177], [7.455, 7.896, 1.09], [9.39, 9.378, 2.164], [9.496, 5.551, 3.118], [3.153, 6.667, 3.71], [3.541, 9.558, 10.349], [6.854, 2.831, 2.068], [0.841, 0.305, 2.768], [4.892, 1.034, 10.883], [4.357, 9.637, 2.309], [8.647, 7.467, 5.144], [2.721, 7.01, 0.418], [6.997, 10.282, 6.959], [8.342, 10.042, 4.636], [5.544, 5.379, 6.346], [2.007, 0.088, 5.772], [10.488, 6.133, 7.028]], "W": [[10.93, 3.629, 9.427], [5.919, 2.612, 3.837], [4.459, 10.455, 0.412], [1.216, 8.271, 4.227], [8.013, 9.64, 0.951], [8.136, 9.121, 6.109], [2.303, 0.999, 8.209], [4.369, 8.007, 3.24], [1.25, 8.001, 11.071], [2.662, 4.562, 3.559], [8.916, 2.204, 5.144]]}}, "run_times": ["melt and quench on the learned potential PET-MAD-S 1.6 (with VASP's single points, to correct its pressure), 6 runs (99 to 100 atoms): 9,495 to 13,658 s each on 4 vCPUs (AMD EPYC).", "r²SCAN+rVV10 relaxation in VASP, 6 runs (99 to 100 atoms): 711 to 5,359 s each on 16 vCPUs (AMD EPYC).", "r²SCAN response to a field in VASP, 4 runs (99 to 100 atoms): 3,432 to 4,765 s each on 16 vCPUs (AMD EPYC, Intel Xeon).", "r²SCAN+rVV10 force constants in VASP, 4 runs (99 to 100 atoms): 932 to 1,745 s each on 16 vCPUs (AMD EPYC).", "r²SCAN+rVV10 elastic constants in VASP, 6 runs (99 to 100 atoms): 1,037 to 2,200 s each on 16 vCPUs (AMD EPYC, Intel Xeon).", "HSE06 levels in VASP, 4 runs (99 to 100 atoms): 277 to 699 s each on 16 vCPUs (AMD EPYC).", "r²SCAN optical spectrum in VASP, 4 runs (99 to 100 atoms): 548 to 1,625 s each on 16 vCPUs (AMD EPYC).", "r²SCAN response to a field in VASP (again, by damped steps, as the Born charges had missed their sum rule) (99 atoms): 2,935 s on 16 vCPUs (AMD EPYC)."]}